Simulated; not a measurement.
{"material": "amorphous In₄₄Sn₃₆Zn₂₀ oxide", "family": "amorphous oxide semiconductors", "design": {"base": "In", "second": "Zn", "second_percent": 20, "third": "Sn", "third_percent": 36, "fourth": null, "fourth_percent": 0}, "nominal_atomic_percent": {"In": 17.05, "O": 61.24, "Sn": 13.95, "Zn": 7.75}, "method": "One cell of this glass, which learned potentials quenched from the melt and DFT then relaxed. One cell's values scatter about the glass's. Springs kept the hot anions from pairing. So fast a quench leaves more disorder than a real glass has, and the composition may really crystallise or unmix. VASP then calculated the cells in r²SCAN+rVV10 at one k-point, without spin. A cell counts as relaxed if no force is over 0.15 eV/Å. A learned potential proposes how the ions follow a strain or a field, and directions in which it slides are pinned. That can leave one cell's modulus a fifth too high. The moduli are Voigt's averages, an upper bound. Neighbours are counted within 1.32 times the cation's usual distance to its three nearest anions, and their means are over the cations. The mean bond length averages each kind of bond's median. The formation energy is from the elements' crystals and molecules, whose runs had their own cutoff and k-meshes, with no correction. The electrons' responses are plain r²SCAN's. ε∞ is from our DFT code, by perturbation theory on a 3×3×3 mesh, with the cells as VASP had relaxed them. The ions' part of κ is VASP's, with Born charges from a finite field at one k-point. The spectrum is VASP's, of independent electrons on a 3×3×3 mesh, with the empty bands raised by HSE06's shift. Tauc's line is fitted where α is 30,000 to 200,000 per cm, and no gap is given where it ends well below the cells' lowest transitions. The index is at 633 nm, from our DFT code's ε∞, with that spectrum's dispersion.", "check_against_measurements": {"summary": "Against measurements on dense films and bulk glasses of oxides and oxynitrides, this method's mean error, and its root-mean-square error in a change, were: density 1% low and 5% (45 cases); Young's modulus 18% low and 21% (29 cases); index 1% high and 3% (34 cases); dielectric constant κ 3% low and 37% (76 cases); Tauc gap 13% low and 23% (31 cases, and 1 with no value). Over amorphous materials of all sorts, they were 1% high and 2% for 50 bond lengths, and 1% high and 13% for 53 coordination numbers. No formation energy or thermal conductivity was compared. Those cases had ε∞ from VASP's finite field at one k-point, so the index and κ with our DFT code's ε∞ haven't been compared with measurements.", "properties": {"density": {"bar": "met", "least_change_taken_as_resolved": "12%"}, "Young's modulus": {"bar": "missed, with an error in a change of 21% (23% among films), against a bar of 11% and 64% for predicting no change", "least_change_taken_as_resolved": "26%"}, "refractive index": {"bar": "missed, with an error in a change of 4.1% among films, against a bar of 3.5% and 19% for predicting no change", "least_change_taken_as_resolved": "7%"}, "dielectric constant κ": {"bar": "missed, with an error in a change of 37% (45% among films), against a bar of 15% and 90% for predicting no change", "least_change_taken_as_resolved": "57%"}, "mean bond length": {"bar": "missed, with an error in a change of 2.7% among films, against a bar of 2% and 22% for predicting no change", "least_change_taken_as_resolved": "4%"}, "mean coordination number": {"bar": "missed, with an error in a change of 13% (15% among films), against a bar of 10% and 69% for predicting no change", "least_change_taken_as_resolved": "17%"}}}, "atoms_in_the_cell": {"In": 16, "O": 59, "Sn": 14, "Zn": 7}, "density_g_per_cm3": 6.746, "youngs_modulus_gpa": 115.719, "mean_coordination": 5.649, "mean_bond_length_angstrom": 2.108, "formation_energy_ev_per_atom": -1.744, "static_dielectric_constant": 22.476, "refractive_index": 2.195, "bulk_modulus_gpa": 116.432, "shear_modulus_gpa": 43.362, "electronic_dielectric_constant": 4.504, "hse06_gap_between_levels_at_gamma_ev": 2.087, "failures": [], "structure_from_the_learned_potential": {"cubic_cell_side_angstrom": 10.653, "positions_angstrom": {"In": [[0.499, 5.165, 7.842], [5.822, 8.453, 3.667], [8.034, 3.181, 7.559], [8.318, 9.156, 0.289], [0.247, 6.842, 10.504], [3.726, 0.564, 1.681], [8.316, 6.44, 5.351], [4.046, 3.217, 3.428], [8.202, 10.224, 6.506], [7.014, 3.944, 4.158], [0.672, 8.367, 6.893], [2.778, 10.536, 9.044], [6.586, 0.937, 3.386], [5.592, 8.465, 7.387], [4.255, 6.132, 5.489], [9.091, 3.946, 0.014]], "O": [[0.591, 4.114, 6.062], [4.956, 4.927, 2.161], [8.334, 2.263, 3.41], [9.923, 0.029, 0.282], [3.175, 1.524, 4.974], [2.25, 5.106, 2.818], [9.729, 2.787, 8.799], [2.271, 4.31, 0.171], [7.908, 2.272, 0.6], [3.217, 4.253, 5.141], [0.844, 10.01, 8.303], [8.573, 4.183, 5.585], [2.261, 4.045, 8.004], [10.349, 0.622, 3.539], [4.228, 1.521, 10.384], [3.783, 7.144, 3.493], [5.046, 10.279, 3.018], [4.287, 6.555, 10.368], [0.34, 3.584, 3.63], [9.562, 8.16, 9.527], [5.451, 2.195, 1.995], [7.841, 7.69, 3.67], [3.444, 1.687, 7.668], [7.94, 4.965, 2.636], [9.942, 9.348, 5.511], [10.157, 6.4, 4.188], [6.249, 5.721, 4.947], [8.621, 10.602, 8.495], [4.735, 3.91, 9.559], [4.795, 8.268, 5.489], [10.281, 8.538, 2.183], [2.034, 6.764, 5.677], [6.437, 9.94, 10.444], [10.496, 2.574, 0.931], [10.438, 5.22, 1.185], [4.531, 6.369, 7.589], [6.6, 7.401, 9.214], [2.316, 9.948, 3.1], [7.313, 5.174, 7.883], [9.852, 6.678, 6.929], [1.325, 6.989, 8.583], [5.507, 7.643, 1.664], [4.033, 8.92, 8.714], [7.404, 10.077, 4.596], [8.548, 1.663, 6.204], [2.565, 2.254, 2.313], [2.082, 9.56, 5.846], [6.9, 4.716, 10.637], [8.072, 10.351, 2.151], [1.915, 7.292, 0.978], [1.55, 1.513, 9.654], [7.618, 8.02, 6.815], [6.638, 2.284, 8.812], [3.003, 9.744, 0.414], [6.031, 10.562, 7.105], [8.241, 7.116, 0.932], [0.685, 1.603, 5.903], [9.665, 5.451, 9.295], [5.669, 2.434, 4.728]], "Sn": [[8.423, 6.93, 8.416], [3.526, 6.311, 1.656], [9.782, 2.591, 4.916], [6.687, 6.022, 1.57], [9.135, 9.311, 3.648], [1.507, 0.329, 4.572], [10.33, 0.824, 9.123], [5.979, 2.693, 0.058], [1.21, 3.725, 1.748], [2.304, 2.83, 6.37], [2.972, 2.949, 9.538], [5.675, 5.578, 9.071], [1.146, 5.363, 4.527], [9.291, 1.276, 1.779]], "Zn": [[6.697, 0.38, 8.929], [1.442, 9.08, 1.604], [4.805, 1.129, 6.232], [3.157, 7.128, 8.873], [4.953, 8.694, 10.618], [9.471, 6.496, 2.403], [2.923, 8.47, 4.536]]}}, "structure_relaxed_by_dft": {"cubic_cell_side_angstrom": 10.645, "positions_angstrom": {"In": [[0.475, 5.161, 7.854], [5.845, 8.452, 3.644], [8.024, 3.175, 7.548], [8.269, 9.142, 0.265], [0.187, 6.876, 10.508], [3.715, 0.557, 1.687], [8.313, 6.425, 5.347], [4.033, 3.214, 3.443], [8.191, 10.203, 6.504], [7.006, 3.938, 4.133], [0.682, 8.353, 6.876], [2.782, 10.535, 9.026], [6.578, 0.933, 3.396], [5.568, 8.467, 7.36], [4.251, 6.138, 5.464], [9.075, 3.951, 0.022]], "O": [[0.594, 4.115, 6.076], [4.967, 4.915, 2.144], [8.323, 2.255, 3.398], [9.909, 0.016, 0.274], [3.17, 1.542, 4.98], [2.25, 5.07, 2.851], [9.729, 2.793, 8.79], [2.361, 4.31, 0.269], [7.897, 2.264, 0.599], [3.229, 4.247, 5.176], [0.856, 10.016, 8.272], [8.563, 4.173, 5.575], [2.223, 4.03, 8.048], [10.34, 0.624, 3.541], [4.234, 1.529, 10.404], [3.771, 7.132, 3.42], [5.038, 10.277, 3.017], [4.29, 6.568, 10.366], [0.326, 3.577, 3.646], [9.537, 8.191, 9.481], [5.455, 2.215, 2.02], [7.865, 7.665, 3.659], [3.455, 1.697, 7.676], [7.949, 4.953, 2.615], [9.928, 9.327, 5.517], [10.165, 6.394, 4.201], [6.244, 5.711, 4.929], [8.602, 10.614, 8.491], [4.73, 3.92, 9.556], [4.798, 8.255, 5.448], [10.305, 8.518, 2.191], [2.048, 6.762, 5.688], [6.399, 9.956, 10.444], [10.48, 2.564, 0.934], [10.452, 5.202, 1.179], [4.524, 6.367, 7.576], [6.596, 7.405, 9.216], [2.319, 9.971, 3.073], [7.3, 5.171, 7.87], [9.838, 6.671, 6.92], [1.303, 6.985, 8.587], [5.601, 7.687, 1.653], [4.015, 8.915, 8.677], [7.399, 10.054, 4.587], [8.533, 1.646, 6.197], [2.544, 2.234, 2.339], [2.075, 9.545, 5.805], [6.898, 4.721, 10.626], [8.061, 10.318, 2.145], [1.894, 7.264, 0.952], [1.554, 1.517, 9.67], [7.593, 8.011, 6.797], [6.629, 2.302, 8.811], [3.022, 9.725, 0.395], [6.026, 10.558, 7.095], [8.295, 7.09, 0.896], [0.681, 1.603, 5.915], [9.633, 5.457, 9.3], [5.67, 2.432, 4.755]], "Sn": [[8.404, 6.929, 8.398], [3.475, 6.221, 1.611], [9.764, 2.572, 4.912], [6.703, 6.035, 1.557], [9.144, 9.291, 3.643], [1.515, 0.346, 4.563], [10.326, 0.821, 9.112], [5.973, 2.706, 0.072], [1.191, 3.705, 1.774], [2.297, 2.834, 6.393], [2.976, 2.953, 9.563], [5.667, 5.584, 9.059], [1.151, 5.36, 4.552], [9.273, 1.257, 1.768]], "Zn": [[6.672, 0.395, 8.925], [1.467, 9.052, 1.599], [4.828, 1.167, 6.237], [3.138, 7.127, 8.855], [4.911, 8.697, 10.624], [9.487, 6.473, 2.413], [2.936, 8.474, 4.481]]}}, "run_times": ["r²SCAN response to a field in our DFT code, 4 runs (96 to 103 atoms): 25 to 30 s each on one H100."]}